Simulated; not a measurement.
{"formula": "Ba2YBiO6", "space_group": "Fm-3m", "property": "Seebeck coefficient against doping and temperature", "of": {"carriers": "holes"}, "method": {"name": "Boltzmann equation at a constant relaxation time, on r²SCAN's bands with spin–orbit coupling", "program": "The DFT code and BoltzTraP2 26.3.1"}, "notes": ["BoltzTraP2 interpolated the bands from 82 k-points that symmetry leaves distinct, and misses further points near the edges by about 1 meV.", "Each mass is that of one parabolic band with as many holes and the same conductivity or Seebeck coefficient.", "While one sign of carrier conducts, the coefficient depends on how the relaxation time changes with energy, and not on its length. The second set of values has scattering in proportion to the density of states, which in doped crystals missed measurements by more, nearly always falling short, and sometimes had the wrong sign.", "Doping only moves the Fermi level in the static crystal's bands, which is crude at 10²¹ per cm³. Phonon drag and polarons are left out, and whether the crystal can be so doped or so heated isn't calculated.", "The remaining notes are on the crystal's structure and ground state.", "A real form can lie above another if it is made at high pressure or temperature. DFT can also misrank two forms, as r²SCAN puts rutile above anatase, and hcp Co above bcc.", "The gap in r²SCAN is typically 20 to 30% too narrow, by our tests."], "caution": "Some of these results are doubtful; see the notes after them.", "values": {"net_doping_per_cm3": [1e+18, 1e+19, 1e+20, 1e+21], "seebeck_coefficient_microvolt_per_K": {"300 K": [745, 547, 350, 162], "600 K": [817, 619, 421, 224], "900 K": [856, 658, 460, 263]}, "seebeck_coefficient_with_scattering_by_density_of_states_microvolt_per_K": {"300 K": [688, 491, 298, 138], "600 K": [784, 586, 388, 197], "900 K": [825, 627, 429, 232]}, "conductivity_over_relaxation_time_1e18_per_ohm_m_s": {"300 K": [0.013, 0.13, 1.3, 12], "600 K": [0.012, 0.12, 1.2, 11], "900 K": [0.011, 0.11, 1.1, 10]}, "fermi_level_below_the_valence_band_top_eV": {"300 K": [-0.15, -0.09, -0.03, 0.04], "600 K": [-0.37, -0.25, -0.13, 0.0], "900 K": [-0.6, -0.42, -0.24, -0.05]}, "conductivity_mass_in_electron_masses": {"300 K": [2.2, 2.2, 2.2, 2.3], "600 K": [2.4, 2.4, 2.4, 2.5], "900 K": [2.7, 2.7, 2.7, 2.7]}, "seebeck_mass_in_electron_masses": {"300 K": [7.0, 7.0, 7.0, 6.9], "600 K": [6.1, 6.1, 6.1, 5.9], "900 K": [5.5, 5.5, 5.5, 5.4]}, "highest_power_factor_over_relaxation_time_1e10_W_per_m_K2_s": {"300 K": 33, "600 K": 57, "900 K": 71}, "doping_at_that_power_factor_per_cm3": {"300 K": 1e+21, "600 K": 1e+21, "900 K": 1e+21}, "seebeck_coefficient_at_that_power_factor_microvolt_per_K": {"300 K": 162, "600 K": 224, "900 K": 263}, "gap_of_these_bands_eV": 2.85}, "structure": {"cell": {"a": 8.604}, "sites": [["Ba", "8c", 0.25, 0.25, 0.25], ["Y", "4a", 0, 0, 0], ["Bi", "4b", 0.5, 0.5, 0.5], ["O", "24e", 0.2571, 0, 0]], "relaxed_in": "r²SCAN", "starting_structure": "a measured one from the Crystallography Open Database"}, "ground_state": {"method": "r²SCAN", "program": "dft", "energy_above_hull_meV_per_atom": 7, "magnetic_order": "none"}, "notes_on_the_results": {"notes": ["The bands have a gap of 2.85 eV, against a gap of 2.81 eV without spin–orbit coupling.", "Within 0.3 eV of their top, the valence bands have maxima at Γ (one valley, shared by 2 bands), at Γ (one valley, 0.02 eV lower), at a point near k = (0.45, 0.45, 0) (12 valleys, 0.22 eV lower) and at L (4 valleys, 0.25 eV lower). Here k is in the reciprocal axes of the conventional cell. Valleys with a barrier of under 15 meV between them count as one.", "The highest power factor is sought among the dopings of 10¹⁷ to 10²¹ per cm³ that give the coefficient the carriers' own sign, and leave the Fermi level within 0.5 eV of the gap. At 300, 600 and 900 K it is still rising at one of those limits.", "The remaining notes are on the crystal's structure and ground state.", "The crystal lies 7 meV per atom above another structure of this formula, one built by analogy with a form of Ba₂TbBiO₆, in space group C2/m."], "on_the_method": {"known_error": "In our only tests with gaps over 1 eV in r²SCAN, on three oxides and TiCoSb, whose gaps reach 2.2 eV, it fell short of all 14 measured coefficients, typically by a third."}}, "run_times": {"this_property": ["r²SCAN+SOC single point with band energies (10 atoms, 4×4×4 k-mesh, bands at 16 k-points): 18 s on 4 vCPUs (AMD EPYC).", "r²SCAN+SOC single point with band energies, 2 runs (10 atoms, 4×4×4 k-mesh): 9 s (bands at 26 k-points) and 14 s (bands at 68 k-points) on 16 vCPUs (AMD EPYC).", "BoltzTraP2, band interpolation and Boltzmann transport (10 atoms, 10 bands, 82 irreducible k-points): 5 s on 4 vCPUs (Intel Xeon).", "BoltzTraP2, band interpolation and search for valleys (10 atoms, 10 bands, 82 irreducible k-points): 2 s on 4 vCPUs (Intel Xeon).", "Together these used 7.8 vCPU-minutes."]}}